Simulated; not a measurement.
{"guest": "Mg", "face": "TaSi₂(10-12)", "about": "Mg in place of Si, from the face inwards. That bears on whether it gathers at the face of a growing film of TaSi2, or is buried in it. The face was cut from the crystal with a = 4.80, c = 6.59 Å, with Si outermost.", "method": "Plane-wave PAW DFT in VASP 6.6.1, with its usual datasets at 450 eV. rev-vdW-DF2 made the structures, from the proposals of the learned potential PET-MAD. RPBE, BEEF-vdW and r²SCAN+rVV10 are single points on those, with all lengths scaled to each one's own lattice. The face is an ideal one, in a small cell with no other defect, and energies are electronic unless they say otherwise. The slab is Ta24Si52, 10.2 Å thick with its lowest 24 atoms held, in a cell of 1.02 nm² by 23.9 Å. Its k-mesh is 2×2 shifted for structures and 4×3 shifted for energies, which are extrapolated from a Gaussian smearing of 0.2 eV, and have a dipole correction. The slab's runs have no spin, and each state was tested for a magnet from one start in rev-vdW-DF2. As the clean slab relaxed, an atom moved by 0.37 Å from the ideal cut. Against rev-vdW-DF2's, lengths are +0.6% in RPBE, +0.0% in BEEF-vdW, -0.5% in r²SCAN+rVV10. The guest is counted from solid Mg, and the atom that it replaces from solid Si, which needn't be in equilibrium with this compound.", "search": "One Si atom was replaced in each of 4 of its planes. At each site, PET-MAD relaxed 32 starts up to 1.5 Å off the site, and DFT the lowest one or two that stayed within 2.4 Å of it and left the other atoms on theirs. Any structure in which whole planes of the film had slid was set aside, even if lower, since these values are for the unfaulted film. The guest may be lower between the atoms, on top of the face, or where a neighbour has filled the site, none of which is sought here, and nor is any barrier.", "known_errors": ["Our check against measurements, mostly quoted ones, had only lone atoms in pure metals, with no halogen and only two on a lattice site. It added the interstitials' zero-point energies. For the deepest H's energy against the enthalpy of solution in the bulk, in 14 cases (H), rev-vdW-DF2 was off by a mean 0.11 eV (24% of their mean size), and by 21% in the changes between them, which met our mark. The first figure is 42% in RPBE, 52% in BEEF-vdW and 23% in r²SCAN+rVV10. For the face's state against the deepest, beside the enthalpy of segregation, in 15 cases (C, S, Si and H), rev-vdW-DF2 was off by a mean 0.29 eV (23% of their mean size), and by 56% in the changes between them, which missed our mark. The first figure is 25% in RPBE, 25% in BEEF-vdW and 30% in r²SCAN+rVV10. Those on a lattice site were off by 0.70 eV (50%) and 0.75 eV (79%), against measurements that we had marked beforehand as weak.", "In random samples, the differences between a case's states and tops moved by a mean 0.01 eV (1% of their mean size) and at most 0.10 eV, in 174 cases, with two more k-points each way in rev-vdW-DF2. Lone atoms' formation energies then moved by a mean 0.01 eV (1% of their mean size) and at most 0.14 eV, in 171 cases. The Bader charges' grid wasn't tested.", "Our DFT code, a second code with its own datasets, differed on the energies between states and tops by a mean 0.02 eV (1% of their mean size) and at most 0.14 eV, in 122 cases, and in r²SCAN+rVV10 by a mean 0.02 eV (1% of their mean size) and at most 0.15 eV, in 122 cases. It didn't repeat the formation energies.", "On lattice sites, a larger slab moved those differences in rev-vdW-DF2 by a mean 0.11 eV (13% of their mean size) and at most 0.53 eV, in 18 cases, and the formation energies by a mean 0.09 eV (5% of their mean size) and at most 0.59 eV, in 20 cases.", "Between the atoms, a larger slab moved those differences in rev-vdW-DF2 by a mean 0.08 eV (4% of their mean size) and at most 0.37 eV, in 9 cases, and the formation energies by a mean 0.05 eV (4% of their mean size) and at most 0.20 eV, in 9 cases.", "With three times the starts, on the same potential, 1 of 119 states and 1 of 15 tops were new or over 0.05 eV lower."], "sites": [{"site_under_the_outermost_atoms_Å": 0.0, "the_guest_lies": "in the site", "formation_energy_eV": {"rev-vdW-DF2": 0.91, "RPBE": 1.06, "BEEF-vdW": 1.02, "r²SCAN+rVV10": 1.12, "range": "0.21 eV, 20% of their mean size", "signs": "agree"}, "energy_over_that_at_4.2_Å_eV": {"rev-vdW-DF2": -0.6, "RPBE": -0.5, "BEEF-vdW": -0.59, "r²SCAN+rVV10": -0.48, "range": "0.12 eV, 22% of their mean size", "signs": "agree"}, "in_rev-vdW-DF2": {"move_off_the_site_Å": 0.62, "height_over_the_clean_face's_outermost_atoms_Å": 0.57, "nearest_neighbours_Å": {"Si": [2.84, 2.94, 3.14], "Ta": [2.91, 3.02, 3.08]}, "bader_charge_e": 1.07, "largest_move_of_a_film_atom_Å": 0.09, "it_and_its_neighbours_Å": "Mg 0.00 0.00 0.57; Si -1.13 -0.80 -1.90; Ta 1.29 -1.88 -1.24; Si 0.03 2.24 -1.34; Ta -2.42 1.16 -0.82; Ta 2.51 1.15 -0.80; Si -1.07 -2.80 -0.35"}}, {"site_under_the_outermost_atoms_Å": 0.4, "the_guest_lies": "in the site", "formation_energy_eV": {"rev-vdW-DF2": 0.4, "RPBE": 0.52, "BEEF-vdW": 0.49, "r²SCAN+rVV10": 0.5, "range": "0.12 eV, 25% of their mean size", "signs": "agree"}, "energy_over_that_at_4.2_Å_eV": {"rev-vdW-DF2": -1.12, "RPBE": -1.05, "BEEF-vdW": -1.11, "r²SCAN+rVV10": -1.1, "range": "0.07 eV, 6% of their mean size", "signs": "agree"}, "in_rev-vdW-DF2": {"move_off_the_site_Å": 0.55, "height_over_the_clean_face's_outermost_atoms_Å": 0.16, "nearest_neighbours_Å": {"Si": [2.83, 2.84, 3.06, 3.41], "Ta": [2.99, 3.01, 3.05]}, "bader_charge_e": 1.16, "largest_move_of_a_film_atom_Å": 0.14, "it_and_its_neighbours_Å": "Mg 0.00 0.00 0.16; Si 0.01 1.89 -1.95; Si 1.14 -1.03 -2.22; Ta -2.45 0.95 -1.27; Ta 2.48 0.95 -1.27; Ta -1.27 -2.14 -1.60; Si 1.18 2.82 0.02; Si 1.17 -3.09 -0.67"}}, {"site_under_the_outermost_atoms_Å": 1.9, "the_guest_lies": "in the site", "formation_energy_eV": {"rev-vdW-DF2": 1.96, "RPBE": 2.03, "BEEF-vdW": 2.04, "r²SCAN+rVV10": 2.08, "range": "0.12 eV, 6% of their mean size", "signs": "agree"}, "energy_over_that_at_4.2_Å_eV": {"rev-vdW-DF2": 0.45, "RPBE": 0.46, "BEEF-vdW": 0.44, "r²SCAN+rVV10": 0.48, "range": "0.04 eV, 9% of their mean size", "signs": "agree"}, "in_rev-vdW-DF2": {"move_off_the_site_Å": 0.09, "height_over_the_clean_face's_outermost_atoms_Å": -1.97, "nearest_neighbours_Å": {"Si": [2.6, 2.62, 2.67, 2.76, 2.78], "Ta": [2.69, 2.73, 2.8, 2.81, 2.92]}, "bader_charge_e": 1.45, "largest_move_of_a_film_atom_Å": 0.16, "it_and_its_neighbours_Å": "Mg 0.00 0.00 -1.97; Si -1.17 -1.92 -3.28; Si 1.18 1.08 0.10; Si 0.09 -2.12 -0.34; Ta -1.24 1.99 -0.65; Ta 1.24 -0.86 -4.24; Si 2.33 1.14 -2.90; Si -2.37 1.15 -2.84; Ta 2.45 -1.05 -1.14; Ta -2.46 -1.09 -1.16; Ta 0.00 2.29 -3.78"}}, {"site_under_the_outermost_atoms_Å": 4.2, "the_guest_lies": "in the site", "formation_energy_eV": {"rev-vdW-DF2": 1.52, "RPBE": 1.57, "BEEF-vdW": 1.6, "r²SCAN+rVV10": 1.6, "range": "0.08 eV, 5% of their mean size", "signs": "agree"}, "in_rev-vdW-DF2": {"move_off_the_site_Å": 0.08, "height_over_the_clean_face's_outermost_atoms_Å": -4.09, "nearest_neighbours_Å": {"Si": [2.59, 2.63, 2.71, 2.72, 2.77], "Ta": [2.75, 2.76, 2.82, 2.85, 2.89]}, "bader_charge_e": 1.46, "largest_move_of_a_film_atom_Å": 0.23, "it_and_its_neighbours_Å": "Mg 0.00 0.00 -4.09; Si 0.06 2.45 -3.26; Si 1.20 -1.87 -5.49; Si 2.34 1.04 -4.98; Si -0.06 -2.13 -2.41; Ta -1.24 -0.87 -6.39; Ta -0.04 0.29 -1.35; Si -2.42 1.01 -4.98; Ta 2.45 -1.14 -3.28; Ta 0.00 2.20 -5.90; Ta -2.52 -1.15 -3.23"}}], "run_times": ["rev-vdW-DF2 single points on a crystal at several volumes in VASP, 3 runs (2 to 9 atoms): 395 to 716 s each on 16 vCPUs (AMD EPYC).", "RPBE single points on a crystal at several volumes in VASP, 3 runs (2 to 9 atoms): 23 to 119 s each on 16 vCPUs (AMD EPYC).", "BEEF-vdW single points on a crystal at several volumes in VASP, 3 runs (2 to 9 atoms): 395 to 758 s each on 16 vCPUs (AMD EPYC).", "r²SCAN+rVV10 single points on a crystal at several volumes in VASP, 3 runs (2 to 9 atoms): 168 to 454 s each on 16 vCPUs (AMD EPYC).", "a search with the learned potential PET-MAD, 5 runs (76 atoms): 53 to 91 s each on 16 vCPUs (AMD EPYC, Intel Xeon).", "rev-vdW-DF2 relaxation of a slab in VASP, with the learned potential PET-MAD choosing the steps, 6 runs (76 atoms): 384 to 666 s each on 16 vCPUs (AMD EPYC, Intel Xeon).", "rev-vdW-DF2 single point on a slab in VASP, with Bader's charges by critic2, 5 runs (76 atoms): 352 to 728 s each on 16 vCPUs (AMD EPYC, Intel Xeon).", "RPBE, BEEF-vdW and r²SCAN+rVV10 single points on a slab in VASP, 5 runs (76 atoms): 1,651 to 2,798 s each on 16 vCPUs (AMD EPYC, Intel Xeon).", "rev-vdW-DF2 test for spin in VASP, 5 runs (76 atoms): 566 to 1,111 s each on 16 vCPUs (AMD EPYC, Intel Xeon)."]}